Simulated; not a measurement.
{"formula": "ScZr2TiCo2", "space_group": "Ibam", "property": "optical response and colour of a metal", "method": {"name": "r²SCAN", "program": "dft", "known_error": "In our tests on 21 metals, its reflectance near 633 nm missed the measured one by 4 percentage points in the median, but by 19 to 28 in copper, TiN and AuAl₂, and in an earlier test by 38 in VN."}, "notes": ["The spectrum is that of independent particles, without local fields or spin–orbit coupling. The free electrons' damping isn't calculated, but taken as 0.1 eV. The transitions between bands are smeared by 0.1 eV, and their lifetimes, which would smooth peaks and dips, are left out.", "A reflectance is a flat surface's at normal incidence, and the colour is that of its mirror reflection in daylight. They and ε are means over polarisations. The film is free-standing and has that mean ε, and the sunlight is AM1.5G. The sphere is far smaller than the wavelength, and a value for a range is a mean over photon energy.", "The lowest plasmon is taken as the first energy at which ε₁ rises through zero with an ε₂ under 2, or under 5 if that zero is sharp. The strongest peak of energy loss can lie far higher. Over 8 eV ε₁ often grazes zero, so the plasmon can be many eV wide, and another zero could have counted. Its energy hasn't been tested against measurement.", "The remaining notes are on the crystal's structure and ground state.", "r²SCAN puts the magnetic metals Cr, Fe and Co too low in energy beside many of their compounds, so one that has been made can seem unstable, most of all where that element is among its competing phases."], "structure": {"cell": {"a": 5.937, "b": 12.103, "c": 5.91}, "sites": [["Sc", "4a", 0, 0, 0.25], ["Zr", "8j", 0.2255, 0.3102, 0], ["Ti", "4b", 0.5, 0, 0.25], ["Co", "8j", 0.2261, 0.6172, 0]], "relaxed_in": "r²SCAN", "starting_structure": "a calculated one from the Alexandria database"}, "values": {"unscreened_plasma_energy_of_free_electrons_eV": 3.38, "least_unscreened_plasma_energy_over_polarisations_eV": 3.24, "polarisation_of_plasmon_and_onset": "none, as they are those of the mean ε", "lowest_plasmon_eV": 14.92, "interband_onset_eV": null, "reflectance_percent": {"450 nm": 53, "550 nm": 54, "633 nm": 54, "650 nm": 54}, "permittivity_at_633_nm": {"ε1": 6.7, "ε2": 27}, "interband_ε2": {"0.5 eV": 57, "0.75 eV": 24, "1 eV": 13, "1.25 eV": 18, "1.5 eV": 22, "2 eV": 26, "3 eV": 23, "5 eV": 9.3}, "colour_CIELAB": {"L*": 78, "a*": 1, "b*": 1, "C*": 1}, "sunlight_absorbed_by_an_opaque_piece_percent": 45, "daylight_through_a_10_nm_film_percent": 19, "width_of_hyperbolic_range_eV": 0.0, "absorption_of_a_small_sphere_in_water_um2_per_um3": {"400 to 700 nm": 10, "700 to 1350 nm": 5.2}, "mean_interband_ε2_from_800_to_2500_nm": 23}, "ground_state": {"method": "r²SCAN", "program": "dft", "energy_above_hull_meV_per_atom": 157, "magnetic_order": "none"}, "notes_on_the_results": {"notes": ["The free electrons' plasma energy is 3.38 eV (3.2 along a, 3.4 along b and 3.5 along c). The mean ε₁ first rises through zero at 1.02 eV, but with an ε₂ of 14 that is too damped to count as a plasmon. The lowest zero that is sharp, or has little loss, is the plasmon at 14.92 eV.", "Up to 8 eV, the mean ε₂ of the transitions between bands has a local peak of 27 at 1.9 eV. It is already over 1 at 0.3 eV, the lowest energy that is looked at, so no onset is given. A clear window, in which it stays under 1 just above the plasmon, is looked for only where the plasmon lies under 5 eV.", "At 633 nm, by axis, ε is 10 + 22i along a, 0.32 + 38i along b and 9.8 + 20i along c. Depending on the polarisation, it reflects 50% along a, 63% along b and 49% along c, a contrast of 15 points by the unrounded values.", "Between 0.5 and 5 eV, a small sphere of it in water absorbs with its most prominent peak at 1.01 eV, where its cross-section for each volume is 7.5 μm² per μm³ and ε is −1.6 + 9.8i for the polarisation that absorbs most. By 5 eV that cross-section has risen further, to 55. The sphere's plasmon needs ε₁ near −3.5 and a small ε₂.", "From 1.97 eV to 2.52 eV, ε₁ is negative for one polarisation and positive for another, and that is the widest of several such stretches. But to count as hyperbolic it has to be larger in size than ε₂ in both, and no such range is 0.05 eV wide. Within that stretch it comes nearest at 2.32 eV, where ε is 6.9 + 21i along a, −3.8 + 25i along b and 7.4 + 21i along c."]}, "run_times": {"this_property": ["r²SCAN single point with independent-particle optics (12 atoms, 288 k-points, 144-point k-mesh for the optics, 207 bands, k·p interpolation between the k-points): 1.7 min on 4 vCPUs (AMD EPYC)."]}}